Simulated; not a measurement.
{"step": "Co(tmeda)Cl2* → Co(CH3N(CH3)CH2CHN(CH3)CH3)Cl2* + H*", "abbreviations": {"tmeda": "tetramethylethylenediamine, C6H16N2"}, "face": "Co(0001)", "about": "Part of a network of reactions for the thermal atomic layer deposition of Co on itself. The slab was cut from the crystal at rev-vdW-DF2's lattice (a = 2.478, c = 4.003 Å), and is 6.0 Å thick, with its lowest 50% of atoms held. It's a magnet in rev-vdW-DF2, with up to 1.7 μB on an atom, and the learned potentials that proposed its structures take no spin. In rev-vdW-DF2's tests of this slab with Cl, CO and an adatom, a finer k-mesh than the energies' moved an energy of adsorption by up to 0.02 eV (1.2%), a wider cell (where the site was the same) by 0.01 eV (0.7%), and more held layers by 0.02 eV (0.9%), where the percentages are of those energies' mean size. r²SCAN+rVV10 makes the clean slab a stronger magnet than rev-vdW-DF2 does (1.80 μB an atom against 1.67), and can stand apart on it: counted from CH₄ and H₂, it puts a C atom 0.67 eV higher, against at most 0.13 on the pure metals without spin.", "method": "Plane-wave PAW DFT in our DFT code. rev-vdW-DF2 made the structures and vibrations, from starts that learned potentials proposed, and r²SCAN+rVV10, optB88-vdW and RPBE are single points on those structures. optB88-vdW is close kin to rev-vdW-DF2, so their agreement shows little, and RPBE has no dispersion, so it binds large fragments too weakly. A star marks what is adsorbed. Each fragment is alone in its cell on a clean face, where a film that grows is crowded and rough. Energies are electronic, with no zero-point energy unless they say so. The slab is Co100, with its lowest 50 atoms held, in a cell of 1.33 nm² by 25 Å, with a dipole correction. Its k-mesh is 2×2 shifted for structures and 2×2 shifted for energies, which are extrapolated from a Gaussian smearing of 0.2 eV. Each energy had a search for lower electronic states. rev-vdW-DF2's also tested for a magnet, and the other methods have spin only where it found one. Wavenumbers are with the slab held still, so by the reduced mass the stretch of a bond to one of its atoms is too low, by up to about half where that atom is much the lighter. Reactants and products are each at their lowest found, and apart, from runs that aren't among those timed here. For a metal complex that any cycle doses, a whole silane, H2, O2, O3 and N2O, that is only among the forms in which it lands from the gas. Free molecules and solids were relaxed in rev-vdW-DF2 too, in cells and meshes of their own, and each method has one cutoff for them and the slab. Atoms count as bonded within 1.22 times the sum of their covalent radii plus 0.1 Å, and hollows of different stacking aren't told apart.", "search": "The learned potential PET-MAD began 18 scans and 40 guesses with the bonds half made, and refined the lowest, which it also tried at 24 other places. Another learned potential climbed from 32 copies of the lowest tops. A second search began from a low pose of Co(tmeda)Cl2* that DFT had relaxed, and DFT also tried pulling that apart. DFT tried 3 of the lowest paths, and a lower one may exist. Moves between sites and conformers are taken to be faster than the step. One calculator jumped between all these structures, which is the likely cause of any warning on its trajectory's energy.", "known_errors": ["Against 15 barriers of small molecules on Ru, Rh, Ir and NiAl, derived from measurements (three are those of functionals that match molecular beams, one of them RPBE), the mean absolute error was 0.41 eV (46% of the mean size) in rev-vdW-DF2, 0.50 (55%) in r²SCAN+rVV10, 0.35 (39%) in optB88-vdW and 0.16 (18%) in RPBE. On average rev-vdW-DF2 put the 7 from the gas 0.56 eV (77%) too low, the 5 splittings on the surface 0.29 eV (31%) too low and the 3 recombinations 0.28 eV (22%) too high. In rev-vdW-DF2, 29 differences between them of over 0.2 eV (0.87 on average) were 58% off, and 86% had the right sign. So rev-vdW-DF2 missed our pass mark (0.2 eV and 25%, with differences under 50% off and 85% right in sign). RPBE met it. Trends between faces are barely tested. No measured case had a halogen, a precursor or a large ligand, or was on Mo or a silicide.", "In all 26 whole reactions that were checked against tabulated enthalpies (of metal halides, carbonyls and RuO₄), all four methods put the way from the gaseous precursor to the film too far uphill, by a mean 1.6 to 1.9 eV a molecule (47% to 57% of the mean size). Their spread doesn't show this error, and how it's shared among the steps is unknown.", "A random 162 steps were searched again on PET-MAD alone, about three times as hard and from another seed. In rev-vdW-DF2 its top was over 0.1 eV lower (about 14% of a typical barrier) in 24, and that much higher in 11. Only 10 of the lower ones were converged saddles that lead to the products, and those were at most 0.5 eV lower.", "As a test of the program alone, VASP made r²SCAN+rVV10 single points on the same structures for 1099 steps of smaller fragments without spin. Its barriers differed from our DFT code's by a mean 0.004 eV (0.6% of their mean size), and by at most 0.03."], "outcome": "The top is a saddle that was converged on DFT's forces, with a negative curvature along its mode. DFT relaxations from its two sides gave the structures before and after it. Those could stop at 0.05 eV/Å, so either may be a shelf and no true minimum.", "top_above_the_reactants_eV": {"r²SCAN+rVV10": 3.34, "optB88-vdW": 2.76, "RPBE": 3.27}, "top_above_the_free_molecule_eV": {"r²SCAN+rVV10": 0.03, "optB88-vdW": -0.34, "RPBE": 2.6, "signs": "differ, but only by RPBE's"}, "reaction_energy_eV": {"rev-vdW-DF2": 0.28, "r²SCAN+rVV10": 0.51, "optB88-vdW": 0.36, "RPBE": 0.78, "range": "0.50 eV, 104% of their mean size (0.23 eV without RPBE)", "signs": "agree"}, "rates": {"about": "By transition-state theory, at kT/h over the highest in free energy of the top and the two sides, with no tunnelling, diffusion or count of equivalent paths. Where two fragments meet, a constant is per site, and is to be multiplied by both coverages. The adsorbate's atoms vibrate harmonically on a rigid slab, with imaginary modes and those under 50 cm⁻¹ raised to that, which understates the entropy of what is loosely bound.", "°C": [200, 300, 400], "forward": {"rev-vdW-DF2_zero_point_change_to_the_top_eV": -0.21, "rev-vdW-DF2_prefactor_over_the_top_at_300_°C_per_s": "6.4e+11", "log10_rate_constant_per_s": {"rev-vdW-DF2": [-14.6, -10.0, -6.7], "r²SCAN+rVV10": [-21.6, -15.7, -11.6], "optB88-vdW": [-15.4, -10.6, -7.3], "RPBE": [-20.8, -15.1, -11.0], "range": [7.0, 5.7, 4.9], "range_without_RPBE": [7.0, 5.7, 4.9]}}, "backward": {"rev-vdW-DF2_zero_point_change_to_the_top_eV": -0.04, "rev-vdW-DF2_prefactor_over_the_top_at_300_°C_per_s": "2.2e+12", "log10_rate_constant_per_s": {"rev-vdW-DF2": [-12.9, -8.5, -5.3], "r²SCAN+rVV10": [-17.4, -12.2, -8.6], "optB88-vdW": [-12.9, -8.5, -5.3], "RPBE": [-13.8, -9.2, -6.0], "range": [4.5, 3.7, 3.3], "range_without_RPBE": [4.5, 3.7, 3.3]}}, "from_the_gas": {"about": "Of an ideal gas that is trapped at every collision, and then either leaves or takes this step, on 15 sites a nm².", "collisions_per_site_and_s_at_10_Pa": [5100.0, 4700.0, 4300.0], "log10_chance_per_collision": {"rev-vdW-DF2": [-1.4, -2.4, -3.0], "r²SCAN+rVV10": [-6.3, -6.4, -6.4], "optB88-vdW": [-2.3, -3.1, -3.7], "RPBE": [-33.7, -29.0, -25.7], "range": [32.3, 26.6, 22.7], "range_without_RPBE": [4.9, 4.0, 3.4]}}}, "in_rev-vdW-DF2": {"apart": {"Co(tmeda)Cl2*": "Co to 2 Co; Cl to 3 Co (×2)", "Co(CH3N(CH3)CH2CHN(CH3)CH3)Cl2*": "Co to 3 Co; N to 1 Co; C to 1 Co; Cl to 2 Co; Cl to 1 Co", "H*": "H to 3 Co"}, "along_the_path": {"before": {"eV_against_the_top_on_the_structures_mesh": -1.52, "parting_C11–H12_Å": 1.1, "bonded": "Cl to 2 Co; Cl to 1 Co"}, "top": {"eV_against_the_top_on_the_structures_mesh": 0.0, "parting_C11–H12_Å": 1.56, "bonded": "Co to 1 Co; C to 1 Co; H to 1 Co; Cl to 2 Co; Cl to 1 Co"}, "after": {"eV_against_the_top_on_the_structures_mesh": -2.06, "parting_C11–H12_Å": 2.65, "bonded": "Co to 3 Co; H to 2 Co; Cl to 3 Co (×2)"}}, "at_the_top": {"bonds_to_the_slab_Å": {"Co1–Co(s)": [2.62], "C11–Co(s)": [2.29], "H12–Co(s)": [1.62], "Cl26–Co(s)": [2.42, 2.44], "Cl27–Co(s)": [2.34]}, "own_bonds_Å": {"Co1–N6": 2.08, "C2–N6": 1.47, "N6–C7": 1.5, "N6–C11": 1.5, "C11–C14": 1.52, "Co1–N17": 2.03, "C14–N17": 1.51, "N17–C18": 1.49, "N17–C22": 1.49, "Co1–Cl26": 2.21, "Co1–Cl27": 2.22}, "bader_charge_e": -0.46, "bader_charges_e": {"Co1": 0.69, "C2": 0.29, "N6": -0.92, "C7": 0.28, "C11": 0.11, "C14": 0.26, "N17": -0.91, "C18": 0.27, "C22": 0.28, "Cl26": -0.52, "Cl27": -0.54}, "work_function_eV": {"clean": 5.22, "with_it": 3.42}, "d_band_centre_of_the_bonded_atoms_when_clean_eV": -1.39, "moment_of_the_cell_μB": {"clean": 165.6, "with_it": 164.83}, "largest_move_of_a_slab_atom_Å": 0.22, "wavenumbers_cm-1": "844i 42 53 62 97 116 127 138 148 165 175 185 198 206 224 231 258 266 276 287 309 319 363 380 419 448 478 494 514 531 589 656 751 799 888 909 941 980 984 1003 1011 1058 1061 1097 1122 1141 1159 1189 1196 1237 1252 1321 1322 1346 1377 1383 1396 1405 1412 1423 1427 1439 1441 1448 1457 1484 2789 2833 2888 2907 2914 2930 2935 2935 2951 3006 3012 3027 3049 3077 3100", "structure_Å": "Co1 0.00 0.00 2.68; C2 -1.84 2.36 2.67; H3 -2.89 2.64 2.50; H4 -1.37 3.07 3.37; H5 -1.23 2.47 1.75; N6 -1.75 0.99 3.21; C7 -2.18 1.16 4.63; H8 -2.39 0.21 5.12; H9 -1.40 1.70 5.18; H10 -3.11 1.76 4.65; C11 -2.63 0.02 2.50; H12 -1.57 -0.17 1.37; H13 -3.69 0.34 2.54; C14 -2.44 -1.33 3.18; H15 -3.01 -1.42 4.13; H16 -2.82 -2.12 2.51; N17 -0.98 -1.60 3.45; C18 -0.68 -3.00 3.05; H19 0.38 -3.23 3.20; H20 -1.30 -3.69 3.65; H21 -0.93 -3.15 1.99; C22 -0.57 -1.52 4.89; H23 -0.53 -0.49 5.24; H24 0.43 -1.95 4.97; H25 -1.27 -2.10 5.52; Cl26 1.77 -1.19 2.12; Cl27 1.19 1.86 2.42; Co(s) -0.23 -0.04 0.07; Co(s) -2.70 -0.02 0.21; Co(s) 1.06 -2.19 0.04; Co(s) 2.32 -0.05 0.03; Co(s) 1.05 2.13 0.10"}}, "notes": ["Whatever has over nine atoms other than H is in a wider cell than the rest. Each energy is taken against its own cell's clean slab.", "Past the top further bonds part, to give CoH(CH3N(CH3)CH2CHN(CH3)CH3)Cl* + Cl*, so the path doesn't end at the equation's products, and any backward rate follows only from detailed balance."], "doubts": ["Some of these results are doubtful; see the notes after them."], "notes_on_the_results": {"doubts": ["Co(tmeda)Cl2* is 1.76 eV higher in rev-vdW-DF2 in the lowest pose found with no bond past the usual limit.", "The top changes the cell's moment by -0.8 μB in rev-vdW-DF2, but by +2.6 in r²SCAN+rVV10, so their magnetic states may differ.", "On PET-MAD the molecule broke as it landed in 44 of 112 tries, so it probably also has a faster way to split than this one."]}, "run_times": ["a search for a fragment's poses with the learned potential PET-MAD (127 atoms): 2,155 s on 16 vCPUs (AMD EPYC).", "a search for a step's saddles with the learned potential PET-MAD, 2 runs (127 atoms): 2,527 to 3,899 s each on 16 vCPUs (Intel Xeon).", "rev-vdW-DF2 search for a saddle and its ends in our DFT code, with the learned potential PET-MAD choosing the steps, 3 runs (127 atoms): 5,964 to 18,382 s each on 16 vCPUs (AMD EPYC, Intel Xeon).", "rev-vdW-DF2 relaxation of a slab in our DFT code (100 atoms): 225 s on 16 vCPUs (AMD EPYC).", "rev-vdW-DF2 single point on a slab in our DFT code, with a search for lower electronic states, 3 runs (100 to 127 atoms): 331 to 685 s each on 16 vCPUs (AMD EPYC, Intel Xeon).", "r²SCAN+rVV10 single point on a slab in our DFT code, with a search for lower electronic states, 2 runs (100 to 127 atoms): 836 to 3,532 s each on 16 vCPUs (Intel Xeon).", "optB88-vdW single point on a slab in our DFT code, with a search for lower electronic states, 2 runs (100 to 127 atoms): 289 to 668 s each on 16 vCPUs (AMD EPYC, Intel Xeon).", "RPBE single point on a slab in our DFT code, with a search for lower electronic states, 2 runs (100 to 127 atoms): 297 to 573 s each on 16 vCPUs (AMD EPYC, Intel Xeon).", "searches for saddles and their ends with a learned potential, and not DFT (127 atoms): 83 s on one shared H100.", "rev-vdW-DF2 force constants of an adsorbate by finite differences in our DFT code, 5 runs (127 atoms): 2,685 to 3,573 s each on 16 vCPUs (AMD EPYC, Intel Xeon)."]}